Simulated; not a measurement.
{"formula": "Ca6Mg5Al2Si11O36", "space_group": "P1", "property": "band gap", "method": {"name": "HSE06, without phonons or spin–orbit coupling, but for the values that name the coupling", "program": "dft"}, "notes": ["Whether the gap is direct is left open, since the calculated cell is nearly 3 copies of a smaller one, whose bands it folds together."], "values": {"band_gap_eV": 6.89, "gap_type": null, "least_direct_gap_eV": null, "band_gap_with_spin_orbit_eV": 6.88}, "structure": {"cell": {"a": 6.576, "b": 6.573, "c": 15.815, "alpha": 78.02, "beta": 78.24, "gamma": 84.58}, "sites": [["Ca", "1a", 0, 0, 0], ["Ca", "1a", 0.0065, 0.997, 0.6689], ["Ca", "1a", 0.6032, 0.3919, 0.5008], ["Ca", "1a", 0.6076, 0.39, 0.8351], ["Ca", "1a", 0.6089, 0.4003, 0.1651], ["Ca", "1a", 1.0034, 0.9996, 0.3335], ["Mg", "1a", 0.2135, 0.7877, 0.5003], ["Mg", "1a", 0.2137, 0.7908, 0.1664], ["Mg", "1a", 0.3958, 0.6062, 0.3334], ["Mg", "1a", 0.3984, 0.61, 0.9982], ["Mg", "1a", 0.3992, 0.6022, 0.6668], ["Al", "1a", 0.2228, 0.7878, 0.8329], ["Al", "1a", 0.6969, 0.8846, 0.8427], ["Si", "1a", 0.1117, 0.3157, 0.4943], ["Si", "1a", 0.1134, 0.3211, 0.1601], ["Si", "1a", 0.1172, 0.3125, 0.826], ["Si", "1a", 0.4985, 0.0779, 0.3399], ["Si", "1a", 0.4992, 0.0807, 0.0081], ["Si", "1a", 0.5047, 0.0759, 0.6759], ["Si", "1a", 0.684, 0.8888, 0.5067], ["Si", "1a", 0.6845, 0.8933, 0.1742], ["Si", "1a", 0.9245, 0.5046, 0.3275], ["Si", "1a", 0.927, 0.503, 0.6606], ["Si", "1a", 0.931, 0.5064, 0.9903], ["O", "1a", 0.1007, 0.671, 0.2974], ["O", "1a", 0.1042, 0.6686, 0.6311], ["O", "1a", 0.1081, 0.6751, 0.9569], ["O", "1a", 0.1911, 0.0862, 0.1901], ["O", "1a", 0.1955, 0.0828, 0.5248], ["O", "1a", 0.2011, 0.0752, 0.8541], ["O", "1a", 0.277, 0.4931, 0.464], ["O", "1a", 0.2771, 0.4969, 0.7992], ["O", "1a", 0.2797, 0.4974, 0.1301], ["O", "1a", 0.3325, 0.9013, 0.3694], ["O", "1a", 0.333, 0.9025, 0.0365], ["O", "1a", 0.3383, 0.8936, 0.7108], ["O", "1a", 0.4084, 0.312, 0.9775], ["O", "1a", 0.409, 0.3052, 0.6452], ["O", "1a", 0.417, 0.3111, 0.3082], ["O", "1a", 0.4866, 0.725, 0.8668], ["O", "1a", 0.5083, 0.7217, 0.5367], ["O", "1a", 0.5086, 0.7265, 0.2029], ["O", "1a", 0.6311, 0.0761, 0.0891], ["O", "1a", 0.6362, 0.0666, 0.4184], ["O", "1a", 0.6547, 0.0721, 0.7466], ["O", "1a", 0.6686, 0.0286, 0.5843], ["O", "1a", 0.6784, 0.0279, 0.2531], ["O", "1a", 0.683, 0.0357, 0.9249], ["O", "1a", 0.6911, 0.5853, 0.358], ["O", "1a", 0.6941, 0.5846, 0.6916], ["O", "1a", 0.6975, 0.5906, 0.017], ["O", "1a", 0.9162, 0.809, 0.1414], ["O", "1a", 0.9176, 0.8077, 0.4767], ["O", "1a", 0.9367, 0.3675, 0.2486], ["O", "1a", 0.9363, 0.3642, 0.5825], ["O", "1a", 0.9474, 0.3571, 0.9158], ["O", "1a", 0.9552, 0.8034, 0.8108], ["O", "1a", 0.9728, 0.3268, 0.4158], ["O", "1a", 0.9738, 0.3387, 0.0814], ["O", "1a", 0.9772, 0.3268, 0.749]], "relaxed_in": "r²SCAN", "starting_structure": "a calculated one from the Materials Project"}, "ground_state": {"method": "r²SCAN", "program": "dft", "energy_above_hull_meV_per_atom": 5, "band_gap_eV": 5.84, "magnetic_order": "none"}, "notes_on_the_results": {"notes": ["The gap with spin–orbit coupling is HSE06's, less the 0.01 eV that the coupling takes from the gap in r²SCAN on this structure."], "on_the_method": {"known_error": "In our tests on 19 crystals other than halides to which it gave over 6 eV, HSE06 missed the measured gap, mostly an edge of absorption, by 0.65 eV on average, and was usually too narrow."}}, "run_times": {"this_property": ["HSE06 single point with band energies (60 atoms, 9 k-points, bands at 7 k-points): 88 s on 16 vCPUs (AMD EPYC).", "r²SCAN+SOC single point with band energies (60 atoms, 18 k-points, with a search for the band edges over many further k-points): 6.8 min on 16 vCPUs (AMD EPYC).", "Together these used 2.2 vCPU-hours.", "Of these, the runs added for a study of the band edges with spin–orbit coupling (methods run: r²SCAN+SOC) used 1.8 vCPU-hours.", "A calculation may also rest on runs that weren't added for it."]}}